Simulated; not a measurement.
{"material": "amorphous Cu₇₅Ni₁₃Zr₁₂", "family": "amorphous metals", "design": {"base": "Cu", "second": "Zr", "second_percent": 12, "third": "Ni", "third_percent": 13, "fourth": null, "fourth_percent": 0}, "nominal_atomic_percent": {"Cu": 75.0, "Ni": 13.0, "Zr": 12.0}, "method": "The learned potential PET-MAD-S 1.6 cooled 6 melts of about 100 atoms (starting temperature 1600 to 2000 K) at 12 to 16 K/ps, with its pressure corrected to DFT's, to 45% of their starting temperature, and then to 300 K in a few ps. r²SCAN then relaxed each glass's atoms and volume at 0 K. So fast a quench leaves more disorder than a real glass has, and the composition may really crystallise or unmix. VASP then calculated the cells in r²SCAN at one k-point, without spin. A cell counts as relaxed if no force is over 0.15 eV/Å. For the moduli, our DFT code relaxed the atoms of each cell further, to a tolerance of 0.01 eV/Å, in r²SCAN at one k-point, at VASP's volume and with spin treated as in VASP. In the cells that gave moduli, no atom moved by more than 0.06 Å. Our DFT code then relaxed the atoms again under each of six strains, at ±1%. A cell gives no moduli if an atom then moves by over 0.15 Å. The cells that stay elastic may be stiffer than the others. One k-point is coarse for a metal, so a finer mesh could move the moduli either way. The moduli are Voigt's averages, an upper bound. Neighbours are counted within the mean of their solid-angle shells, and their means are over the atoms. The mean bond length averages each kind of bond's median. In the list of neighbours alone, the pairs of Zr with any metal are instead counted up to the first minimum in each pair's radial distribution function, pooled over our metallic glasses: 3.82 Å for Cu–Zr, 3.74 Å for Ni–Zr and 4.18 Å for Zr–Zr. Those minima are broad, and cutoffs that were 0.1 Å shorter would lower the count around Zr by 3%. The longest of those pairs needn't touch. The solid-angle shells leave out a large atom's furthest neighbours, so the mean coordination number is under this list's average of 12.7, and the mean bond length is shorter than it would be over this list's pairs. Counts up to those minima weren't in the check against measurements. The formation energy is from the elements' crystals and molecules, whose runs had their own cutoff and k-meshes, with no correction.", "check_against_measurements": {"summary": "Against measurements on amorphous metals, this method's mean error, and its root-mean-square error in a change, were: density 3% high and 9% (31 cases); Young's modulus 9% low and 17% (58 cases, and 2 with no value). Over amorphous materials of all sorts, they were 1% high and 2% for 50 bond lengths, and 1% high and 13% for 53 coordination numbers. No formation energy or thermal conductivity was compared. Magnetisations were compared almost only for alloys rich in Fe, Co and Ni. The spins start parallel, so a dilute alloy can keep a moment here and really be no ferromagnet, as Co₄₅Y₅₅ did, with 0.12 T. Moduli for which DFT relaxed the atoms under strain, as here, weren't compared with measurements. In those that were, a learned potential proposed how the atoms shift, which relaxes them less fully, and so gives stiffer values. So this record's method is probably further below measured moduli, on average, than that comparison shows.", "properties": {"density": {"bar": "missed, with an error in a change of 9%, against a bar of 5.5% and 80% for predicting no change", "least_change_taken_as_resolved": "10%"}, "Young's modulus": {"bar": "unchecked", "least_change_taken_as_resolved": "22%"}}}, "density_g_per_cm3": {"mean": 8.586, "standard_error": 0.005, "cells": 6}, "youngs_modulus_gpa": {"mean": 85.943, "standard_error": 3.696, "cells": 4}, "mean_coordination": {"mean": 12.147, "standard_error": 0.047, "cells": 6}, "mean_bond_length_angstrom": {"mean": 2.614, "standard_error": 0.002, "cells": 6}, "formation_energy_ev_per_atom": {"mean": -0.03, "standard_error": 0.003, "cells": 6}, "reuss_lower_bound_on_youngs_modulus_gpa": 75.046, "neighbours": {"Cu": {"Cu": {"number": 9.058, "median_distance_angstrom": 2.535}, "Ni": {"number": 1.242, "median_distance_angstrom": 2.538}, "Zr": {"number": 1.896, "median_distance_angstrom": 2.881}}, "Ni": {"Cu": {"number": 7.167, "median_distance_angstrom": 2.538}, "Ni": {"number": 1.385, "median_distance_angstrom": 2.582}, "Zr": {"number": 3.09, "median_distance_angstrom": 2.679}}, "Zr": {"Cu": {"number": 11.847, "median_distance_angstrom": 2.881}, "Ni": {"number": 3.347, "median_distance_angstrom": 2.679}, "Zr": {"number": 2.056, "median_distance_angstrom": 3.486}}}, "notes_on_the_results": {"remarks": ["Cell 2 gave no elastic constants. An atom moved by over 0.15 Å under a strain of 1%, which doesn't count as elastic.", "Cell 6 gave no elastic constants. An atom moved by over 0.15 Å under a strain of 1%, which doesn't count as elastic."]}, "run_times": ["tight r²SCAN relaxation in our DFT code, 6 runs (99 to 101 atoms): 27 to 47 s each on 16 vCPUs (AMD EPYC, Intel Xeon).", "r²SCAN relaxations in our DFT code at a strain of each sign, 31 runs (99 to 101 atoms): 43 to 338 s each on 16 vCPUs (AMD EPYC, Intel Xeon)."]}